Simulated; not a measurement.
{"formula": "Zn4Te3Se", "space_group": "P-43m", "property": "self-trapping of a carrier as a small polaron", "of": {"carrier": "electron"}, "method": {"name": "r²SCAN+rVV10 supercell at one k-point, searched from several distortions in PBEsol, with the carrier's self-interaction avoided by taking its energy from an orbital of the distorted, neutral cell and its forces from a run with a twentieth of it", "program": "VASP 6.6.1, with our DFT code for the permittivities", "known_error": "In 34 cases in oxides and halides, of which only three were free holes, it agreed with measurement on whether a carrier traps itself."}, "notes": ["A starting distortion around a single atom was calculated for Zn, and for no other element.", "The values leave out spin–orbit coupling.", "The remaining notes are on the crystal's structure and ground state.", "The gap in r²SCAN+rVV10 is typically 20 to 30% too narrow, by our tests.", "With spin–orbit coupling a gap in r²SCAN+rVV10 is usually too narrow, so it needn't be nearer the real one than the gap without."], "structure": {"cell": {"a": 5.974}, "sites": [["Zn", "4e", 0.2406, 0.2406, 0.2406], ["Te", "3c", 0, 0.5, 0.5], ["Se", "1a", 0, 0, 0]], "relaxed_in": "r²SCAN+rVV10", "starting_structure": "an ordered model of a disordered alloy, made by putting other elements into a structure from the Materials Project or the Crystallography Open Database and relaxing it with the learned potential PET-OMat"}, "values": {"trapping_energy_eV": 0.0}, "ground_state": {"method": "r²SCAN+rVV10", "program": "our DFT code", "energy_above_hull_meV_per_atom": 18, "magnetic_order": "none"}, "notes_on_the_results": {"notes": ["The supercell has 48 atoms, and its images lie 10.3 Å apart. In that cell, at one mean-value k-point, away from Γ, VASP relaxed two starting distortions with PBEsol, in which none bound the electron, and then the likeliest of them with r²SCAN+rVV10. In r²SCAN+rVV10, at that k-point, the undistorted cell's lowest empty orbital is 59% on Zn, 23% on Se and 18% on Te, counting only what lies within spheres about the atoms, which would miss much of it if it is s-like.", "No self-trapped electron was found. From the likeliest starting structure it spread too far to count as localised in both functionals, even when the forces that it exerts on the atoms were artificially increased. So the trapping energy is given as 0. A large polaron, wider than the cell, isn't ruled out."]}, "run_times": {"this_property": ["Our DFT code, r²SCAN single point, 2 runs (8 atoms): 5 s (54 k-points) and 8 s (256 k-points) on 4 vCPUs (AMD EPYC 9R45).", "Our DFT code, r²SCAN single point with band energies, 2 runs (8 atoms, 54 k-points): 13 s (bands at 10 k-points) and 14 s (bands at 19 k-points) on 4 vCPUs (Intel Xeon Platinum 8488C).", "Our DFT code, r²SCAN DFPT Γ-point phonons, permittivity and Born charges with their ground state (8 atoms, 5×5×5 k-mesh, 5×5×5 k-mesh for the density and further k-points of its own for the field's response): 30 s on 16 vCPUs (AMD EPYC)."]}}